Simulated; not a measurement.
{"formula": "TaRuSi", "space_group": "Pnma", "property": "optical response and colour of a metal", "method": {"name": "r²SCAN", "program": "dft", "known_error": "In our tests on 21 metals, its reflectance near 633 nm missed the measured one by 4 percentage points in the median, but by 19 to 28 in copper, TiN and AuAl₂, and in an earlier test by 38 in VN."}, "notes": ["The spectrum is that of independent particles, without local fields or spin–orbit coupling. The free electrons' damping isn't calculated, but taken as 0.1 eV. The transitions between bands are smeared by 0.1 eV, and their lifetimes, which would smooth peaks and dips, are left out.", "A reflectance is a flat surface's at normal incidence, and the colour is that of its mirror reflection in daylight. They and ε are means over polarisations. The film is free-standing and has that mean ε, and the sunlight is AM1.5G. The sphere is far smaller than the wavelength, and a value for a range is a mean over photon energy.", "The lowest plasmon is taken as the first energy at which ε₁ rises through zero with an ε₂ under 2, or under 5 if that zero is sharp. The strongest peak of energy loss can lie far higher. Over 8 eV ε₁ often grazes zero, so the plasmon can be many eV wide, and another zero could have counted. Its energy hasn't been tested against measurement."], "caution": "The crystal's structure or ground state is in some doubt; see the notes after the results.", "values": {"unscreened_plasma_energy_of_free_electrons_eV": 3.19, "least_unscreened_plasma_energy_over_polarisations_eV": 2.59, "polarisation_of_plasmon_and_onset": "along c", "lowest_plasmon_eV": 22.64, "interband_onset_eV": null, "reflectance_percent": {"450 nm": 52, "550 nm": 53, "633 nm": 53, "650 nm": 53}, "permittivity_at_633_nm": {"ε1": 7.8, "ε2": 24}, "interband_ε2": {"0.5 eV": 29, "0.75 eV": 23, "1 eV": 28, "1.25 eV": 29, "1.5 eV": 32, "2 eV": 24, "3 eV": 16, "5 eV": 9.8}, "colour_CIELAB": {"L*": 78, "a*": -1, "b*": 2, "C*": 2}, "sunlight_absorbed_by_an_opaque_piece_percent": 45, "daylight_through_a_10_nm_film_percent": 18, "width_of_hyperbolic_range_eV": 0.0, "absorption_of_a_small_sphere_in_water_um2_per_um3": {"400 to 700 nm": 11, "700 to 1350 nm": 3.6}, "mean_interband_ε2_from_800_to_2500_nm": 27}, "structure": {"cell": {"a": 6.296, "b": 3.842, "c": 7.241}, "sites": [["Ta", "4c", 0.0201, 0.25, 0.1825], ["Ru", "4c", 0.1526, 0.25, 0.5629], ["Si", "4c", 0.2743, 0.25, 0.8781]], "relaxed_in": "r²SCAN", "starting_structure": "a calculated one from the Open Quantum Materials Database"}, "ground_state": {"method": "r²SCAN", "program": "dft", "energy_above_hull_meV_per_atom": 0, "magnetic_order": "none"}, "notes_on_the_results": {"notes": ["The free electrons' plasma energy is 3.19 eV (2.6 along a, 3.0 along b and 3.8 along c). The plasmon is given for light polarised along c, where the crystal conducts best. That polarisation's ε₁ first rises through zero at 0.84 eV, but with an ε₂ of 20 that is too damped to count as a plasmon. The lowest zero that is sharp, or has little loss, is the plasmon at 22.64 eV.", "Up to 8 eV, the mean ε₂ of the transitions between bands has a local peak of 32 at 1.5 eV. For light polarised along c, the ε₂ of the transitions between bands is already over 1 at 0.3 eV, the lowest energy that is looked at, so no onset is given. A clear window, in which it stays under 1 just above the plasmon, is looked for only where the plasmon lies under 5 eV.", "The absorption of a small sphere of it in water has no strong, clear peak between 0.5 and 5 eV, but rises to 47 μm² per μm³ by 5 eV. The sphere's plasmon needs ε₁ near −3.5 and a small ε₂.", "From 3.48 eV to 5.18 eV, ε₁ is negative for one polarisation and positive for another, and that is the widest of several such stretches. But to count as hyperbolic it has to be larger in size than ε₂ in both, and no such range is 0.05 eV wide. Within that stretch it comes nearest at 4.84 eV, where ε is 0.58 + 11i along a, 2.3 + 11i along b and −2.3 + 9.6i along c.", "The remaining notes are on the crystal's structure and ground state.", "Learned potentials relaxed some other structures of this formula and put them higher, and DFT didn't calculate them, so one may still be lower."]}, "run_times": {"this_property": ["r²SCAN single point with independent-particle optics (12 atoms, 320 k-points, 160-point k-mesh for the optics, 162 bands, k·p interpolation between the k-points): 1.7 min on 4 vCPUs (AMD EPYC)."]}}